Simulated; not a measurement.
{"formula": "Zn3MnCr8Te16", "space_group": "R3m", "property": "band gap", "method": {"name": "HSE06, without phonons or spin–orbit coupling", "program": "dft", "known_error": "In our tests on 44 magnetic insulators of 3d metals, HSE06 missed the measured gap, mostly an edge of absorption, by 0.7 eV on average, and was usually too wide."}, "notes": ["Whether the gap is direct is left open, since the calculated cell is nearly 2 copies of a smaller one, whose bands it folds together.", "Spin–orbit coupling, which is left out, may narrow or close this gap.", "In our tests on 257 tellurides, it took 0.2 eV off the gap in the median, and up to 0.6.", "HSE06 can open a false gap in a magnetic chalcogenide, pnictide or intermetallic compound of V, Cr, Fe, Co or Ni that is really a metal, or make a real gap far too wide: in one of our tests three times the measured one.", "HSE06 with spin–orbit coupling isn't set up here for magnets.", "The remaining notes are on the crystal's structure and ground state.", "r²SCAN+rVV10 can give a metal moments that are too large, or that the real one lacks, and can choose the wrong order."], "caution": "The crystal's structure or ground state is in some doubt; see the notes after the results.", "values": {"band_gap_eV": 0.36, "gap_type": null, "least_direct_gap_eV": null, "band_gap_with_spin_orbit_eV": null}, "structure": {"cell": {"a": 8.042, "c": 39.405}, "sites": [["Zn", "3a", 0, 0, 0], ["Zn", "3a", 0, 0, 0.1249], ["Zn", "3a", 0, 0, 0.5001], ["Mn", "3a", 0, 0, 0.6252], ["Cr", "3a", 0, 0, 0.3126], ["Cr", "3a", 0, 0, 0.8125], ["Cr", "9b", 0.1663, 0.8337, 0.3963], ["Cr", "9b", 0.1668, 0.8332, 0.8954], ["Te", "3a", 0, 0, 0.1919], ["Te", "3a", 0, 0, 0.4332], ["Te", "3a", 0, 0, 0.6929], ["Te", "3a", 0, 0, 0.9327], ["Te", "9b", 0.1532, 0.8468, 0.269], ["Te", "9b", 0.1544, 0.8456, 0.7695], ["Te", "9b", 0.1789, 0.8211, 0.0226], ["Te", "9b", 0.1789, 0.8211, 0.5222]], "relaxed_in": "r²SCAN+rVV10", "starting_structure": "a guess, made by putting other elements into another crystal's structure, and relaxing or resizing it with learned potentials"}, "ground_state": {"method": "r²SCAN+rVV10", "program": "dft", "energy_above_hull_meV_per_atom": 0, "band_gap_eV": 0.0, "band_gap_with_spin_orbit_eV": 0.0, "magnetic_order": "ferromagnetic", "kind_of_order_is_decided_in_this_method": false}, "notes_on_the_results": {"notes": ["The remaining notes are on the crystal's structure and ground state.", "The magnetic order is undecided, since the lowest states are too close to rank with confidence.", "The gap depends on the order: in r²SCAN+rVV10 and on the same k-points, another state, with opposed spins and no net moment, has a gap of 0.33 eV.", "The Mn ions lie on a symmetry axis and, by a rough count from the net moment, may have their d level partly filled, and no run started from a Jahn–Teller distortion that alternates from ion to ion. So r²SCAN+rVV10 could have missed a gap that needs such a distortion, or an order of the orbitals or charges.", "The ground state's bands, in r²SCAN+rVV10, touch or overlap only slightly, and that functional can close a real gap.", "Spin–orbit coupling takes the ground state's density of states at the Fermi level from 0.03 to 0.12 per eV per atom."]}, "run_times": {"this_property": ["HSE06 single point with band energies, 3 runs (28 atoms, 16 k-points, spin-polarised): from 2.9 min to 3.4 min (both of those: bands at 4 k-points) on 32 vCPUs (AMD EPYC), summing to 9.3 min.", "PBEsol+U single point, 6 runs (28 atoms, 4 k-points, spin-polarised): 14 to 37 s each on 4 vCPUs (AMD EPYC), summing to 3.0 min.", "PBEsol+U search for the lowest filling of the orbitals (28 atoms, 4 k-points, spin-polarised, light settings): 6.2 min on 16 vCPUs (AMD EPYC).", "Together these used 6.8 vCPU-hours."]}}